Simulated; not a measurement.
{"formula": "ScPSe2S2", "space_group": "P-1", "property": "spin–orbit splittings at the band edges", "method": {"name": "r²SCAN with spin–orbit coupling", "program": "dft", "known_error": "In our tests on 11 semiconductors with no atom heavier than tellurium, r²SCAN's split-off energies were typically 5% under the measured ones (in Carrier and Wei, arXiv:cond-mat/0403409), while its gaps are usually too narrow, and its spin splittings have had only one test against measurement (Sakano et al., arXiv:1205.3005)."}, "notes": ["The bands, and so the gap, were made self-consistent with spin–orbit coupling, with no atom moved.", "The crystal has an inversion, which with time reversal keeps every level twofold, so no band's spins are split.", "Coordinates of k are in the reciprocal axes of the conventional cell.", "The remaining notes are on the crystal's structure and ground state.", "The gap in r²SCAN+rVV10 is typically 20 to 30% too narrow, by our tests."], "structure": {"cell": {"a": 6.297, "b": 6.659, "c": 6.707, "alpha": 84.71, "beta": 87.87, "gamma": 83.47}, "sites": [["Sc", "2i", 0.2034, 0.1943, 0.0635], ["P", "2i", 0.3088, 0.7665, 0.8063], ["Se", "2i", 0.1028, 0.5293, 0.7578], ["Se", "2i", 0.3955, 0.7742, 0.1227], ["S", "2i", 0.0914, 0.0204, 0.7479], ["S", "2i", 0.4222, 0.2476, 0.3646]], "relaxed_in": "r²SCAN+rVV10", "starting_structure": "a calculated one from the Open Quantum Materials Database"}, "values": {"r²SCAN_gap_without_the_coupling_eV": 1.61, "r²SCAN_gap_with_the_coupling_eV": 1.61, "valence_top_at": "zone-boundary point k = (0.5, 0, 0)", "conduction_bottom_at": "near k = (0.09, 0.04, 0.31)", "valence_spin_splitting_meV": 0, "valence_spin_splitting_coefficient_α_eV_Å": 0, "conduction_spin_splitting_meV": 0, "conduction_spin_splitting_coefficient_α_eV_Å": 0}, "ground_state": {"method": "r²SCAN+rVV10", "program": "dft", "energy_above_hull_meV_per_atom": 3, "magnetic_order": "none"}, "notes_on_the_results": {"notes": ["Without the coupling, neither edge is a threefold level that lies clear of the other bands, so no split-off energy is given."]}, "run_times": {"this_property": ["r²SCAN single point (12 atoms, 36 k-points): 10 s on 4 vCPUs (AMD EPYC).", "r²SCAN single point (12 atoms, 144 k-points): 9 s on 16 vCPUs (AMD EPYC).", "r²SCAN single point with band energies (12 atoms, 36 k-points, bands at 148 k-points): 14 s on 16 vCPUs (AMD EPYC).", "r²SCAN single point with band energies, 2 runs (12 atoms, 36 k-points): 12 s (bands at 15 k-points) and 16 s (bands at 44 k-points) on 4 vCPUs (AMD EPYC).", "r²SCAN+SOC single point with band energies (12 atoms, 36 k-points, with a search for the band edges over many further k-points): 17 s on 16 vCPUs (AMD EPYC).", "Together these used 13 vCPU-minutes."]}}